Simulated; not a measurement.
{"step": "cyclo[C(CH3)(SiH3)CHCHCHCH]* → (MeCp)* + SiH3*", "abbreviations": {"MeCp": "methylcyclopentadienyl, C6H7"}, "face": "HfSi(210)", "about": "Part of a network of reactions for the thermal atomic layer deposition of HfSi on itself. The slab was cut from the crystal at rev-vdW-DF2's lattice (a = 6.878, b = 3.778, c = 5.234 Å), and is 6.0 Å thick, with its lowest 42% of atoms held and Si outermost. In rev-vdW-DF2 it had the lowest surface energy of 39 endings of 9 low-index faces that aren't polar, each in its smallest cell, at chemical potentials midway between those of the film's equilibria with its two neighbouring solids. In rev-vdW-DF2's tests of this slab with Cl, CO and an adatom, a finer k-mesh than the energies' moved an energy of adsorption by up to 0.004 eV (0.2%), a wider cell (where the site was the same) by 0.009 eV (0.5%), and more held layers by 0.07 eV (4.1%), where the percentages are of those energies' mean size.", "method": "Plane-wave PAW DFT in our DFT code. rev-vdW-DF2 made the structures and vibrations, from starts that learned potentials proposed, and r²SCAN+rVV10, optB88-vdW and RPBE are single points on those structures. optB88-vdW is close kin to rev-vdW-DF2, so their agreement shows little, and RPBE has no dispersion, so it binds large fragments too weakly. A star marks what is adsorbed. Each fragment is alone in its cell on a clean face, where a film that grows is crowded and rough. Energies are electronic, with no zero-point energy unless they say so. The slab is Hf24Si24, with its lowest 20 atoms held, in a cell of 1.07 nm² by 25 Å, with a dipole correction. Its k-mesh is 2×2 shifted for structures and 3×3 for energies, which are extrapolated from a Gaussian smearing of 0.2 eV. Each energy had a search for lower electronic states. rev-vdW-DF2's also tested for a magnet, and the other methods have spin only where it found one. Wavenumbers are with the slab held still, so by the reduced mass the stretch of a bond to one of its atoms is too low, by up to about half where that atom is much the lighter. Reactants and products are each at their lowest found, and apart, from runs that aren't among those timed here. For a metal complex that any cycle doses, a whole silane, H2, O2, O3 and N2O, that is only among the forms in which it lands from the gas. Free molecules and solids were relaxed in rev-vdW-DF2 too, in cells and meshes of their own, and each method has one cutoff for them and the slab. Atoms count as bonded within 1.22 times the sum of their covalent radii plus 0.1 Å, and hollows of different stacking aren't told apart.", "search": "The learned potential PET-MAD began 18 scans and 40 guesses with the bonds half made, and refined the lowest, which it also tried at 24 other places. Another learned potential climbed from 32 copies of the lowest tops. DFT tried 3 of the lowest paths, and a lower one may exist. Moves between sites and conformers are taken to be faster than the step. One calculator jumped between all these structures, which is the likely cause of any warning on its trajectory's energy.", "known_errors": ["Against 15 barriers of small molecules on Ru, Rh, Ir and NiAl, derived from measurements (three are those of functionals that match molecular beams, one of them RPBE), the mean absolute error was 0.41 eV (46% of the mean size) in rev-vdW-DF2, 0.50 (55%) in r²SCAN+rVV10, 0.35 (39%) in optB88-vdW and 0.16 (18%) in RPBE. On average rev-vdW-DF2 put the 7 from the gas 0.56 eV (77%) too low, the 5 splittings on the surface 0.29 eV (31%) too low and the 3 recombinations 0.28 eV (22%) too high. In rev-vdW-DF2, 29 differences between them of over 0.2 eV (0.87 on average) were 58% off, and 86% had the right sign. So rev-vdW-DF2 missed our pass mark (0.2 eV and 25%, with differences under 50% off and 85% right in sign). RPBE met it. Trends between faces are barely tested. No measured case had a halogen, a precursor or a large ligand, or was on Mo or a silicide.", "A random 162 steps were searched again on PET-MAD alone, about three times as hard and from another seed. In rev-vdW-DF2 its top was over 0.1 eV lower (about 14% of a typical barrier) in 24, and that much higher in 11. Only 10 of the lower ones were converged saddles that lead to the products, and those were at most 0.5 eV lower.", "As a test of the program alone, VASP made r²SCAN+rVV10 single points on the same structures for 1099 steps of smaller fragments without spin. Its barriers differed from our DFT code's by a mean 0.004 eV (0.6% of their mean size), and by at most 0.03."], "outcome": "The top is a saddle that was converged on DFT's forces, with a negative curvature along its mode. DFT relaxations from its two sides gave the structures before and after it. Those could stop at 0.05 eV/Å, so either may be a shelf and no true minimum.", "top_above_the_reactants_eV": {"rev-vdW-DF2": 0.39, "r²SCAN+rVV10": 0.4, "optB88-vdW": 0.39, "RPBE": 0.36, "range": "0.04 eV, 10% of their mean size (0.01 eV without RPBE)"}, "top_above_the_free_molecule_eV": {"rev-vdW-DF2": -1.6, "r²SCAN+rVV10": -1.72, "optB88-vdW": -1.54, "RPBE": -0.2, "range": "1.52 eV, 120% of their mean size (0.18 eV without RPBE)", "signs": "agree"}, "reaction_energy_eV": {"rev-vdW-DF2": -0.79, "r²SCAN+rVV10": -0.79, "optB88-vdW": -0.78, "RPBE": -0.74, "range": "0.05 eV, 6% of their mean size (0.01 eV without RPBE)", "signs": "agree"}, "rates": {"about": "By transition-state theory, at kT/h over the highest in free energy of the top and the two sides, with no tunnelling, diffusion or count of equivalent paths. Where two fragments meet, a constant is per site, and is to be multiplied by both coverages. The adsorbate's atoms vibrate harmonically on a rigid slab, with imaginary modes and those under 50 cm⁻¹ raised to that, which understates the entropy of what is loosely bound.", "°C": [200, 300, 400], "forward": {"rev-vdW-DF2_zero_point_change_to_the_top_eV": -0.06, "rev-vdW-DF2_prefactor_over_the_top_at_300_°C_per_s": "1.3e+13", "log10_rate_constant_per_s": {"rev-vdW-DF2": [9.6, 10.2, 10.7], "r²SCAN+rVV10": [9.5, 10.2, 10.6], "optB88-vdW": [9.5, 10.2, 10.7], "RPBE": [9.8, 10.5, 10.9], "range": [0.3, 0.3, 0.3], "range_without_RPBE": [0.1, 0.0, 0.1]}}, "backward": {"rev-vdW-DF2_zero_point_change_to_the_top_eV": -0.06, "rev-vdW-DF2_prefactor_over_the_top_at_300_°C_per_s": "8.4e+12", "log10_rate_constant_per_s": {"rev-vdW-DF2": [1.0, 3.1, 4.6], "r²SCAN+rVV10": [0.8, 3.0, 4.5], "optB88-vdW": [1.1, 3.2, 4.7], "RPBE": [1.8, 3.8, 5.2], "range": [1.0, 0.8, 0.7], "range_without_RPBE": [0.3, 0.2, 0.2]}}, "from_the_gas": {"about": "Of an ideal gas that is trapped at every collision, and then either leaves or takes this step, on 15 sites a nm².", "collisions_per_site_and_s_at_10_Pa": [7700.0, 7000.0, 6400.0], "log10_chance_per_collision": {"rev-vdW-DF2": [0.0, 0.0, 0.0], "r²SCAN+rVV10": [0.0, 0.0, 0.0], "optB88-vdW": [0.0, 0.0, 0.0], "RPBE": [-3.1, -3.4, -3.6], "range": [3.1, 3.4, 3.6], "range_without_RPBE": [0.0, 0.0, 0.0]}}}, "in_rev-vdW-DF2": {"apart": {"cyclo[C(CH3)(SiH3)CHCHCHCH]*": "Si to 2 Hf and 1 Si; H to 1 Hf (×2); C to 1 Hf", "(MeCp)*": "C to 1 Hf (×5)", "SiH3*": "Si to 2 Hf and 1 Si; H to 1 Hf (×2)"}, "along_the_path": {"before": {"eV_against_the_top_on_the_structures_mesh": -0.38, "parting_C5–Si6_Å": 2.0, "bonded": "Si to 2 Hf and 1 Si; H to 1 Hf (×2); C to 1 Hf"}, "top": {"eV_against_the_top_on_the_structures_mesh": 0.0, "parting_C5–Si6_Å": 2.8, "bonded": "Si to 2 Hf and 1 Si; H to 1 Hf (×2); C to 1 Hf"}, "after": {"eV_against_the_top_on_the_structures_mesh": -0.79, "parting_C5–Si6_Å": 3.96, "bonded": "C to 1 Hf (×5); Si to 2 Hf and 1 Si; H to 1 Hf (×2)"}}, "at_the_top": {"bonds_to_the_slab_Å": {"Si6–Si(s)": [2.47], "Si6–Hf(s)": [2.68, 2.76], "H7–Hf(s)": [2.02], "H9–Hf(s)": [2.06], "C12–Hf(s)": [2.42]}, "own_bonds_Å": {"C1–C5": 1.5, "Si6–H7": 1.61, "Si6–H8": 1.48, "Si6–H9": 1.61, "C5–C10": 1.42, "C10–C12": 1.43, "C12–C14": 1.44, "C5–C16": 1.44, "C14–C16": 1.39}, "bader_charge_e": -0.81, "bader_charges_e": {"C1": 0.03, "C5": -0.1, "Si6": 1.58, "C10": -0.12, "C12": -0.3, "C14": -0.05, "C16": -0.07}, "work_function_eV": {"clean": 4.4, "with_it": 4.37}, "d_band_centre_of_the_bonded_atoms_when_clean_eV": 1.4, "largest_move_of_a_slab_atom_Å": 0.25, "wavenumbers_cm-1": "121i 51 76 94 125 155 182 208 217 249 299 327 409 464 581 589 622 629 651 707 713 769 826 856 909 956 993 1005 1017 1051 1196 1203 1225 1281 1310 1329 1362 1405 1429 1433 1447 1455 1501 2177 2924 2968 2972 2999 3098 3107 3132", "structure_Å": "C1 0.00 0.00 3.80; H2 -0.63 0.05 4.71; H3 -0.44 -0.76 3.14; H4 0.99 -0.36 4.13; C5 0.07 1.35 3.14; Si6 2.23 0.64 1.50; H7 1.97 2.20 1.16; H8 2.94 0.60 2.80; H9 1.35 -0.70 1.56; C10 -0.98 1.90 2.36; H11 -1.91 1.37 2.11; C12 -0.76 3.30 2.22; H13 -1.57 4.03 2.05; C14 0.43 3.61 2.96; H15 0.87 4.61 3.05; C16 0.92 2.44 3.52; H17 1.81 2.35 4.13; Hf(s) 2.27 1.99 -0.82; Hf(s) 1.66 -1.28 -0.40; Si(s) 4.02 -0.04 -0.05; Hf(s) -0.71 3.34 -0.19"}}, "run_times": ["a search for a fragment's poses with the learned potential PET-MAD (65 atoms): 904 s on 16 vCPUs (Intel Xeon).", "a search for a step's saddles with the learned potential PET-MAD (65 atoms): 777 s on 16 vCPUs (AMD EPYC).", "rev-vdW-DF2 search for a saddle and its ends in our DFT code, with the learned potential PET-MAD choosing the steps, 2 runs (65 atoms): 442 to 763 s each on 16 vCPUs (Intel Xeon).", "rev-vdW-DF2 relaxation of a slab in our DFT code (48 atoms): 69 s on 16 vCPUs (Intel Xeon).", "rev-vdW-DF2 single point on a slab in our DFT code, with a search for lower electronic states, 3 runs (48 to 65 atoms): 46 to 207 s each on 16 vCPUs (AMD EPYC).", "r²SCAN+rVV10 single point on a slab in our DFT code, with a search for lower electronic states, 2 runs (48 to 65 atoms): 94 to 107 s each on 16 vCPUs (AMD EPYC).", "optB88-vdW single point on a slab in our DFT code, with a search for lower electronic states, 2 runs (48 to 65 atoms): 55 to 167 s each on 16 vCPUs (Intel Xeon).", "RPBE single point on a slab in our DFT code, with a search for lower electronic states, 2 runs (48 to 65 atoms): 33 to 47 s each on 16 vCPUs (AMD EPYC).", "searches for saddles and their ends with a learned potential, and not DFT (65 atoms): 33 s on one shared H100.", "rev-vdW-DF2 force constants of an adsorbate by finite differences in our DFT code, 3 runs (65 atoms): 403 to 699 s each on 16 vCPUs (AMD EPYC, Intel Xeon)."]}